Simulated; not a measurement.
{"formula": "Hf2Ga2Al3", "space_group": "C2/m", "property": "plasma frequency and Fermi velocity", "method": {"name": "r²SCAN", "program": "The DFT code and BoltzTraP2 26.3.1", "known_error": "In our tests on 28 metals, its plasma frequencies missed the measured ones by 13% in the median and were mostly too high, most of all in the magnets Fe and FeSn, at 1.7 and 2.6 times the measured."}, "notes": ["BoltzTraP2 interpolated the bands from 1411 irreducible k-points. The sums over the Fermi surface are at 300 K, without spin–orbit coupling. The plasma frequency is Drude's, unscreened. All electrons are taken to have one mean free path λ, which isn't calculated. Correlations that make electrons heavier are left out."], "structure": {"cell": {"a": 9.697, "b": 3.945, "c": 6.309, "beta": 98.05}, "sites": [["Hf", "4i", 0.3904, 0, 0.6927], ["Ga", "4i", 0.1047, 0, 0.6287], ["Al", "2a", 0, 0, 0], ["Al", "4i", 0.3019, 0, 0.1359]], "relaxed_in": "r²SCAN", "starting_structure": "a calculated one from the Alexandria database"}, "values": {"plasma_frequency_eV": 4.13, "rms_fermi_velocity_1e5_m_per_s": 6.56, "resistivity_times_mean_free_path_1e-16_ohm_m2": 19.6, "lowest_plasma_frequency_eV": 3.77, "highest_plasma_frequency_eV": 4.59, "resistivity_times_mean_free_path_along_best_axis_1e-16_ohm_m2": 16.1, "resistivity_times_mean_free_path_along_worst_axis_1e-16_ohm_m2": 23.1}, "ground_state": {"method": "r²SCAN", "program": "dft", "energy_above_hull_meV_per_atom": 42, "magnetic_order": "none"}, "notes_on_the_results": {"notes": ["The plasma frequency is 4.59 eV at 9° from [10−1], 4.00 along b and 3.77 at 15° from [101], with a root mean square of 4.13. On their own k-mesh, these sums have 0.26 states per eV and atom at the Fermi level.", "The resistivity times λ is 16.1 × 10⁻¹⁶ Ω m² at 12° from [10−1], 20.9 along b and 23.1 at 12° from [101], with a harmonic mean of 19.6."]}, "run_times": {"this_property": ["r²SCAN single point with band energies, 5 runs (7 atoms, 400 k-points): from 10 s (bands at 186 k-points) to 17 s (bands at 1,411 k-points) on 16 vCPUs (AMD EPYC), summing to 66 s.", "BoltzTraP2, band interpolation and Boltzmann transport, 3 runs (7 atoms, 4 bands): from 5 s (186 irreducible k-points) to 11 s (1,411 irreducible k-points) on 4 vCPUs (AMD EPYC), summing to 22 s.", "Together these used 19 vCPU-minutes."]}}